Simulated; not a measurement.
{"formula": "NaEuW2O8", "space_group": "I-4", "property": "band gap", "method": {"name": "HSE06, without phonons or spin–orbit coupling", "program": "dft", "known_error": "We have no test on trivalent europium, whose empty 4f level may set the gap, and in our tests on three chalcogenides of divalent europium, whose gaps start from 4f levels, HSE06 was 1 to 1.5 eV narrower than the measured gap."}, "notes": ["Spin–orbit coupling, which is left out, splits a partly filled f shell, and may change this gap markedly.", "The remaining notes are on the crystal's structure and ground state.", "r²SCAN puts Eu's filled 4f levels too high, which narrows the gap of a compound of divalent Eu or closes it, and its volume can be 5% too small. It also binds trivalent Eu too weakly, by about 0.6 eV for each Eu atom beyond its usual error, in our test against measurement.", "r²SCAN can choose the wrong magnetic order, or give one to a crystal that really has none."], "caution": "The crystal's structure or ground state is in some doubt; see the notes after the results.", "structure": {"cell": {"a": 5.256, "c": 11.28}, "sites": [["Na", "2a", 0, 0, 0], ["Eu", "2c", 0, 0.5, 0.25], ["W", "2b", 0, 0, 0.5], ["W", "2d", 0, 0.5, 0.75], ["O", "8g", 0.149, 0.2387, 0.4108], ["O", "8g", 0.1599, 0.7398, 0.8344]], "relaxed_in": "r²SCAN", "starting_structure": "a guess, made by putting other elements into a known structure and scaling its cell"}, "values": {"band_gap_eV": 3.11, "gap_type": "direct", "valence_top_at": "Γ", "conduction_bottom_at": "Γ", "least_direct_gap_eV": 3.11, "band_gap_with_spin_orbit_eV": null}, "ground_state": {"method": "r²SCAN", "program": "dft", "energy_above_hull_meV_per_atom": 0, "band_gap_eV": 0.58, "band_gap_with_spin_orbit_eV": 0.59, "magnetic_order": "ferromagnetic", "kind_of_order_is_decided_in_this_method": false}, "notes_on_the_results": {"notes": ["Both edges belong to the majority spin.", "HSE06 with spin–orbit coupling isn't set up here for magnets. The change that the coupling makes in r²SCAN would leave a gap of 3.12 eV, but what it does to this partly filled shell there needn't hold in HSE06.", "The remaining notes are on the crystal's structure and ground state.", "Its Eu has a moment of about 6 μB, which marks it as trivalent, or nearly so. The real trivalent ion has no moment in its ground state, since its orbital moment, which is left out here, cancels its spin. r²SCAN also puts its one empty majority-spin 4f level at or just above the Fermi level, which closes any real gap or makes it far too narrow.", "The magnetic order is undecided, since the lowest states are too close to rank with confidence."]}, "run_times": {"this_property": ["HSE06 single point (12 atoms, 4×4×4 k-mesh, spin-polarised): 46 s on 16 vCPUs (Intel Xeon)."]}}